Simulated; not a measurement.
{"formula": "AgGaO2", "space_group": "P6_3/mmc", "property": "surface energy and band edges", "of": {"face": "(2 1 -3 0)", "termination": "AgO2, with 2 Ga at 0.33 Å beneath it as cut"}, "method": {"name": "r²SCAN on a slab, with HSE06 for the band edges that are marked so", "program": "dft", "known_error": "In our tests on ten faces, ionisation energies were on average 0.4 eV off in HSE06 and 0.8 in r²SCAN, and up to 1.1 and 1.7 too low (MgO), and seven faces' affinities 0.3 and 0.4 eV off on average, and up to 0.9 and 1.2; the surface energy is untested."}, "notes": ["The cut breaks 12.2 Ga–O (1.99 Å) bonds per nm², besides 12.2 Ag–Ag (2.98 Å) contacts, for the two new faces together.", "The slab is bare and stoichiometric. A learned potential (PET-OMat) chose its cut and starting positions, from which r²SCAN relaxed it, with its middle held. A reconstruction may have been missed.", "The remaining notes are on the crystal's structure and ground state.", "r²SCAN puts Cu's and Ag's filled d levels too high, so such a compound's gap is typically 0.8 to 1.5 eV too narrow, and can close."], "values": {"surface_energy_J_per_m2": 1.04, "ionisation_energy_eV": 5.48, "electron_affinity_eV": 4.35, "ionisation_energy_hse06_eV": 6.04, "electron_affinity_hse06_eV": 3.98, "gap_at_face_eV": 1.13, "tensile_surface_stress_averaged_over_directions_N_per_m": 0.9, "outer_atoms_move_out_from_slab_middle_A": {"Ag": -0.02, "O": 0.01}}, "structure": {"cell": {"a": 2.984, "c": 12.418}, "sites": [["Ag", "2c", "1/3", "2/3", 0.25], ["Ga", "2a", 0, 0, 0], ["O", "4f", "1/3", "2/3", 0.0808]], "relaxed_in": "r²SCAN", "starting_structure": "a calculated one from the Open Quantum Materials Database", "slab": {"atoms": 136, "thickness_A": 16.6, "surface_cell": {"a": 7.89, "b": 12.42, "gamma": 90.0}}}, "ground_state": {"method": "r²SCAN", "program": "dft", "energy_above_hull_meV_per_atom": 0, "magnetic_order": "none"}, "run_times": {"this_property": ["The learned potential PET-OMat, first guess at the structure, which DFT may not use (8 atoms): 8 s on 4 vCPUs (AMD EPYC).", "The learned potential PET-OMat, screening and relaxations of candidate slabs, 3 runs (at most 128 atoms): from 85 s (1 face) to 7.3 min (13 faces) on 16 vCPUs, summing to 10 min.", "r²SCAN relaxation in a fixed cell, 6 runs (cell with vacuum): from 14 s (32 atoms, 12 k-points, 4 steps) to 92 s (112 atoms, 8 k-points, 5 steps) on 16 vCPUs (AMD EPYC), summing to 5.0 min.", "r²SCAN single point, 10 runs (cell with vacuum): from 14 s (88 atoms, 2 k-points) to 3.5 min (56 atoms, 95 k-points) on 16 vCPUs, summing to 11 min.", "r²SCAN single point, 6 runs: from 8 s (8 atoms, 140 k-points) to 78 s (8 atoms, 2,470 k-points) on 4 vCPUs, summing to 2.8 min.", "r²SCAN single point with band energies, 3 runs (cell with vacuum): from 40 s (48 atoms, 30 k-points, bands at 27 k-points) to 2.6 min (136 atoms, 6 k-points, bands at 14 k-points) on 16 vCPUs, summing to 5.5 min.", "r²SCAN single point with band energies, 2 runs (8 atoms, bands at 1 k-point): 5 s (243 k-points) and 5 s (98 k-points) on 4 vCPUs (Intel Xeon).", "HSE06 single point with band energies (8 atoms, 243 k-points, bands at 2 k-points): 17 s on 16 vCPUs (AMD EPYC).", "HSE06 single point with band energies (8 atoms, 243 k-points, bands at 1 k-point): 16 s on 16 vCPUs (AMD EPYC).", "HSE06 single point, 3 runs (cell with vacuum): from 69 s (32 atoms, 12 k-points) to 4.9 min (80 atoms, 6 k-points) on 16 vCPUs, summing to 7.9 min.", "Together these used 11 vCPU-hours.", "These runs were for 4 cuts of its faces together."]}}